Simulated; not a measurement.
{"formula": "V2O3", "space_group": "R-3c", "property": "the elastic constants, and the bulk, shear and Young's moduli", "method": {"name": "small strains, starting from the crystal as relaxed in revPBE", "program": "our DFT code", "run_in": "revPBE", "as_run": ["Our DFT code strained the relaxed crystal, in revPBE."], "in_general": "The cell is strained slightly along each independent direction, its atoms are relaxed, and the elastic constants are read from the stresses, in the ground state's own method and magnetic order. The moduli are Hill's means for a dense polycrystal at 0 K. They say how a perfect crystal gives at first, and nothing of when it yields or breaks. Our DFT code, VASP or ABINIT gives the forces and stresses, and our own scripts fit the constants to them. Outside our DFT code they also relax the atoms, and they correct VASP's stress for its cutoff.", "caveats": ["The ground state's runs didn't search the filling of the open d or f shell, so a state of lower energy, perhaps with a gap, may have been missed."]}, "notes": ["Our DFT code strained the relaxed crystal, in revPBE."], "structure": {"cell": {"a": 4.939, "c": 14.341}, "sites": [["V", "12c", 0, 0, 0.1564], ["O", "18e", 0.319, 0, 0.25]], "relaxed_in": "revPBE", "starting_structure": "a measured one from the Crystallography Open Database"}, "values": {"bulk_modulus_in_GPa": 195, "shear_modulus_in_GPa": 94, "Young's_modulus_in_GPa": 242}, "notes_on_the_results": {"notes": ["Elastic constants in GPa (atoms relaxed under strains of about 2%, x along a and y in the plane of a and b, averaged over magnetic domains): C₁₁ = 287, C₁₂ = 124, C₁₃ = 154, C₃₃ = 327, C₄₄ = 122, C₁₄ = −14.1.", "A polycrystal, by Hill's mean: bulk modulus 195 GPa, shear modulus 93.6 GPa, Young's modulus 242 GPa, Poisson's ratio 0.29."]}, "run_times": {"this_calculation": ["Our DFT code, revPBE relaxation in a fixed cell for the elastic constants, 9 runs (20 atoms, 770 k-points, spin-polarised): from 3.7 min (5 steps) to 15 min (7 steps) on 16 vCPUs, summing to 71 min."]}}